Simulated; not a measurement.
{"formula": "MnSbO", "space_group": "P4/nmm", "property": "magnetic ground state among collinear orders", "method": {"name": "r²SCAN+rVV10", "program": "dft", "known_error": "On oxides and halides that come out as metals without a U in our tests, it told rightly whether a magnet has a net moment or is an antiferromagnet in 25 of 44, and gave moments to 32 of 38 that have no magnetic order. Its competing phases and elements may have used one too. Put on one zero, their energies agreed within 0.13 meV per atom in nine of ten, but about one magnetic run in fifty ended in another state."}, "notes": ["The moments are spins alone, and a site's is that within a sphere whose radius is about 0.4 of its atom's shortest bond.", "The values with spin–orbit coupling rest on a further run, with no atom moved and the spins started along c. All the others leave it out.", "Plain r²SCAN's moments in the antiferromagnetic metals that we tested were about right where the measured ones are large, but 1 to 2 μB too high where those are about 2 μB or less. Plain r²SCAN also gives moments, small or large, to many metals that have no magnetic order.", "Without a U, r²SCAN+rVV10 can turn an insulating oxide or halide with moments into a metal.", "r²SCAN's large moments on Mn made several metals' volumes over 5% too large in our tests."], "caution": "Some of these results are doubtful; see the notes after them.", "values": {"magnetic_order": "antiferromagnetic", "kind_of_order_is_decided_in_this_method": true, "net_moment_μB_per_formula_unit": 0.0, "site_moments_μB": {"Mn": [3.71, -3.71]}, "with_spin_orbit": {"sizes_of_spin_moments_μB": {"Mn": 3.7}}, "without_it_on_the_same_k_points": {"sizes_of_spin_moments_μB": {"Mn": 3.7}}, "list_of_orders": [{"order": "the ground state's order (spins opposed in all of the Mn–Mn pairs at 2.90 Å, none at 3.97 Å, none at 7.22 Å and all at 7.38 Å)", "energy_meV_per_magnetic_atom": -68}, {"order": "spins opposed in all of the Mn–Mn pairs at 2.90 Å, none at 3.97 Å, all at 7.22 Å and none at 7.38 Å", "energy_meV_per_magnetic_atom": -47}, {"order": "parallel spins", "energy_meV_per_magnetic_atom": 0}, {"order": "spins opposed in none of the Mn–Mn pairs at 2.90 Å, none at 3.97 Å, all at 7.22 Å and all at 7.38 Å", "energy_meV_per_magnetic_atom": 12.8}, {"order": "spins opposed in half of the Mn–Mn pairs at 2.90 Å, all at 3.97 Å, half at 7.22 Å and none at 7.38 Å", "energy_meV_per_magnetic_atom": 138}]}, "structure": {"origin_choice": 2, "cell": {"a": 3.969, "c": 7.384}, "sites": [["Mn", "2c", 0.25, 0.25, 0.0497], ["Sb", "2c", 0.25, 0.25, 0.4343], ["O", "2a", 0.75, 0.25, 0]], "relaxed_in": "r²SCAN+rVV10", "starting_structure": "a calculated one, made by putting other elements into a structure from the Materials Project or the Crystallography Open Database and relaxing it with the learned potential PET-OMat"}, "ground_state": {"method": "r²SCAN+rVV10", "program": "dft", "energy_above_hull_meV_per_atom": 142}, "notes_on_the_results": {"notes": ["By their coarse meshes of k-points, the list's energies can be several meV off.", "The crystal's relaxation moved far from the starting structure.", "The crystal's relaxation began in space group Pmn2_1 with 6 atoms in the primitive cell, and ended within 0.03 Å of the higher symmetry of space group P4/nmm.", "The crystal's strongest bonds, judged by their lengths, formed layers before its relaxation, and now form a three-dimensional network.", "Spins are opposed in all of the Mn–Mn pairs at 2.90 Å and in none at 3.97 Å. The pairs that O bridges at over 140° are Mn–O–Mn at 3.97 Å (159°), all parallel.", "This is the lowest state found from 32 collinear starts. The list's distances and energies, per Mn, are from rougher runs with fewer k-points, on one structure close to the final one. With the two compared states relaxed and with the full k-points, this state lies 48 meV per Mn below parallel spins. The list leaves out further states, from +55 up."]}}